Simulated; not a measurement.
{"formula": "BiNbO4", "space_group": "Cmc2_1", "property": "piezoelectric response", "method": {"name": "r²SCAN, from the Berry phases and stresses of strained cells, the Born charges and the vibrations at Γ, at 0 K", "program": "dft", "known_error": "In our tests of r²SCAN on three crystals like wurtzite, d₃₃ was 2 to 20% from the measured one, and a soft crystal's coefficients, or those whose electrons' and atoms' parts largely cancel, can be much further off."}, "notes": ["The values leave out spin–orbit coupling.", "The remaining notes are on the crystal's structure and ground state.", "With spin–orbit coupling a gap in r²SCAN is usually too narrow, so it needn't be nearer the real one than the gap without."], "caution": "Some of these results are doubtful; see the notes after them.", "structure": {"cell": {"a": 3.915, "b": 15.106, "c": 5.645}, "sites": [["Bi", "4a", 0, 0.1923, 0], ["Nb", "4a", 0, 0.4177, 0.0444], ["O", "4a", 0, 0.0933, 0.582], ["O", "4a", 0, 0.3009, 0.276], ["O", "4a", 0, 0.3241, 0.806], ["O", "4a", 0, 0.4805, 0.3622]], "relaxed_in": "r²SCAN", "starting_structure": "a calculated one from the Open Quantum Materials Database"}, "values": {"largest_longitudinal_e_C_per_m2": null, "largest_longitudinal_d_pC_per_N": null, "largest_shear_d_pC_per_N": null, "size_of_hydrostatic_d_pC_per_N": null, "largest_longitudinal_g_mV_m_per_N": null, "largest_thickness_coupling_k2_percent": null, "largest_shear_thickness_coupling_k2_percent": null, "largest_clamped_film_e31f_C_per_m2": null, "largest_harvesting_figure_GPa": null, "e_C_per_m2": null, "d_pC_per_N": null}, "ground_state": {"method": "r²SCAN", "program": "dft", "energy_above_hull_meV_per_atom": 25, "magnetic_order": "none"}, "notes_on_the_results": {"notes": ["No reliable coefficients were found. A vibration at Γ is imaginary, at 119i cm⁻¹, so in r²SCAN the crystal would distort, unless zero-point motion or heat holds it. The response to a strain is given only at a minimum. That vibration's kinetic energy is 50% O and 49% Nb. Moving the atoms along the vibration at 119i cm⁻¹ would lower the space group to Cc.", "The remaining notes are on the crystal's structure and ground state.", "The crystal lies 25 meV per atom above another structure of this formula, a measured one (COD 1532718) in space group Pnna.", "Without spin–orbit coupling, a wide gap in r²SCAN of an oxide of Bi is typically within about 10% of the measured edge of absorption."]}, "run_times": {"this_property": ["r²SCAN DFPT Γ-point phonons, permittivity and Born charges with their ground state (12 atoms, 48 k-points, 48-point k-mesh for the field's response in a reduced basis): 2.5 min on 16 vCPUs (AMD EPYC)."]}}